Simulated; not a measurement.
{"formula": "C9H13NOS2", "space_group": "P2_1/m", "property": "relaxed structure and formation energy", "method": {"name": "r²SCAN+rVV10", "program": "dft", "known_error": "On molecular and organic crystals with hydrogen in our tests, none with a Hubbard U, it put 14 formation energies 0.1 eV per atom below their measured enthalpies, and made volumes 5% too small, on average. Its competing phases and elements may have used any of our builds. Put on one zero, their energies agreed within 0.13 meV per atom in nine of ten, but about one magnetic run in fifty ended in another state."}, "notes": ["The hull is built from a list of measured and predicted phases of these elements, in the same method. Most of those were relaxed by a learned potential and then loosely by DFT, which in a few left the potential's cell as it was.", "The formation energy leaves out zero-point energy, which matters with so much hydrogen.", "The cohesive energy is relative to free atoms, and not to free molecules.", "An organic compound can lie far above the hull and still keep, since its bonds change only over high barriers.", "The groups are judged by their atoms' distances, and leave out bonds to metals.", "A label such as C1 counts that element's sites, in the structure's order.", "The formation energy is relative to graphite, H₂ molecules, O₂ molecules, N₂ molecules and orthorhombic S₈.", "Our list of phases has no other structure of this formula, so none was compared.", "In a crystal of molecules, the gap in r²SCAN+rVV10 was typically 35 to 45% narrower than by G₀W₀ in our tests."], "values": {"formation_energy_eV_per_atom": -0.173, "energy_above_hull_meV_per_atom": 122, "cohesive_energy_eV_per_atom": 4.54, "band_gap_eV": 2.96, "gap_is_direct": false, "least_direct_gap_eV": 2.98, "density_g_per_cm3": 1.48, "volume_Å3_per_atom": 9.28, "magnetic_order": "none", "covalent_groups_of_non_metals_per_formula_unit": {"C9H13NOS2": 1}, "dimensions_of_bonding": 0, "is_polar": false, "nearest_neighbours_Å": {"C–H": 1.09, "C–O": 1.21, "C–N": 1.37, "C–S": 1.65}, "neighbours": {"C1": "1 O at 1.21 Å, 1 N at 1.40 Å and 1 C at 1.51 Å", "C2": "2 H at 1.09 Å (108° apart), 1 C at 1.51 Å and 1 S at 1.80 Å (C–C–S 107°)", "C3, C6 and C7": "2 H at 1.09 to 1.10 Å (107 to 108° apart) and 2 C at 1.53 Å (C–C–C 110 to 111°)", "C4": "1 H at 1.09 Å, 1 N at 1.48 Å and 2 C at 1.53 Å", "C5": "1 N at 1.37 Å and 2 S at 1.65 and 1.74 Å", "H1, H2, H3, H4, H5, H6, H7 and H8": "1 C at 1.09 to 1.10 Å", "O": "1 C at 1.21 Å", "N": "3 C (1 at 1.37, 1 at 1.40 and 1 at 1.48 Å)", "S1": "1 C at 1.65 Å", "S2": "2 C at 1.74 and 1.80 Å (93° apart)"}, "lowest_mixture_of_other_formulas": [{"formula": "CH4", "space_group": "I-43m", "share_of_atoms": 0.337, "formation_energy_eV_per_atom": -0.258, "structure_is_from": "the Materials Project"}, {"formula": "C", "share_of_atoms": 0.279}, {"formula": "(NH4)2S5", "space_group": "P2_1/c", "share_of_atoms": 0.216, "formation_energy_eV_per_atom": -0.3, "structure_is_from": "the Materials Project"}, {"formula": "H2O", "space_group": "R-3", "share_of_atoms": 0.115, "formation_energy_eV_per_atom": -1.067, "structure_is_from": "the Materials Project"}, {"formula": "(NH4)2S", "space_group": "Fm-3m", "share_of_atoms": 0.053, "formation_energy_eV_per_atom": -0.377, "structure_is_from": "OQMD"}], "energy_above_that_mixture_meV_per_atom": 122}, "structure": {"cell": {"a": 7.223, "b": 6.88, "c": 10.226, "beta": 108.2}, "sites": [["C", "2e", 0.0943, 0.25, 0.1901], ["C", "2e", 0.184, 0.25, 0.0754], ["C", "2e", 0.709, 0.25, 0.5038], ["C", "2e", 0.772, 0.25, 0.2354], ["C", "2e", 0.8089, 0.25, 0.0006], ["C", "4f", 0.1945, 0.5655, 0.6773], ["C", "4f", 0.3253, 0.5674, 0.5854], ["H", "2e", 0.6141, 0.25, 0.5687], ["H", "2e", 0.6217, 0.25, 0.1668], ["H", "2e", 0.8597, 0.25, 0.5735], ["H", "4f", 0.0416, 0.5577, 0.6143], ["H", "4f", 0.2255, 0.0617, 0.745], ["H", "4f", 0.2756, 0.1213, 0.0838], ["H", "4f", 0.2988, 0.0632, 0.5215], ["H", "4f", 0.4785, 0.5628, 0.6494], ["O", "2e", 0.1881, 0.25, 0.3107], ["N", "2e", 0.8906, 0.25, 0.1406], ["S", "2e", 0.575, 0.25, 0.9117], ["S", "2e", 0.9848, 0.25, 0.9166]], "relaxed_in": "r²SCAN+rVV10", "before_relaxation": {"source": "a measured one from the Crystallography Open Database", "space_group": "P2_1/m", "cell": {"a": 7.39, "b": 7.1, "c": 10.34, "beta": 107.53}, "sites": [["C", "2e", 0.0908, 0.25, 0.1891], ["C", "2e", 0.1778, 0.25, 0.0747], ["C", "2e", 0.7075, 0.25, 0.4975], ["C", "2e", 0.7734, 0.25, 0.2345], ["C", "2e", 0.8134, 0.25, 0.0033], ["C", "4f", 0.1971, 0.5715, 0.681], ["C", "4f", 0.3246, 0.5739, 0.589], ["H", "2e", 0.6216, 0.25, 0.5523], ["H", "2e", 0.6405, 0.25, 0.178], ["H", "2e", 0.8363, 0.25, 0.5584], ["H", "4f", 0.0653, 0.5623, 0.6263], ["H", "4f", 0.2269, 0.0375, 0.7402], ["H", "4f", 0.255, 0.142, 0.0817], ["H", "4f", 0.2983, 0.0362, 0.5307], ["H", "4f", 0.4564, 0.5682, 0.6441], ["O", "2e", 0.1794, 0.25, 0.3067], ["N", "2e", 0.8912, 0.25, 0.1403], ["S", "2e", 0.5879, 0.25, 0.9166], ["S", "2e", 0.9862, 0.25, 0.9199]]}}, "measured": ["Measured at an unlisted temperature: a = 7.390 Å, b = 7.100 Å, c = 10.340 Å and β = 107.53° (Shahwar et al., Acta Crystallographica E, 2009; COD 2224242). The relaxed volume is 6.7% smaller. In the measured cell, the relaxed fractional coordinates put every atom but H within 0.10 Å of its measured place, and every H within 0.22 Å. A measured place of H is often rough, above all where it was found with X-rays, which hardly see H and put it too near the atom that it is bonded to."], "notes_on_the_results": {"notes": ["DFT reaches this structure both by itself and after a learned potential has taken the relaxation's first steps. No distortion of lower symmetry was looked for, except any that an order of spins or orbitals brings, so the crystal may be unstable against one.", "Its volume ends 7% smaller than in the measured structure from which it began. The calculation leaves out thermal and zero-point expansion.", "The strongest bonds, judged by their lengths, form separate C₉H₁₃ONS₂ groups, and the shortest contact between those is H–H at 2.36 Å. Between atoms other than H it is C–O at 3.45 Å.", "No moments survive from a start with parallel spins.", "The band gap is indirect, from the zone-boundary point k = (0.5, 0, −0.5) to a point near k = (0.5, 0.41, 0). The least direct gap lies at a point near k = (0.5, 0.27, −0.5). Here k is in the reciprocal axes of the conventional cell."]}, "run_times": {"relaxation_and_ground_state": ["The learned potential PET-MAD, first guess at the structure, which DFT may not use (52 atoms): 35 s on 4 vCPUs (AMD EPYC).", "r²SCAN+rVV10 single point, 2 runs (52 atoms, spin-polarised): 9 s (18 k-points) and 13 s (24 k-points) on 16 vCPUs.", "r²SCAN+rVV10 relaxation, 3 runs (52 atoms): from 14 s (80 k-points, 2 steps) to 21 s (18 k-points, 12 steps) on 16 vCPUs (AMD EPYC), summing to 51 s.", "r²SCAN+rVV10 single point with band energies, 3 runs (52 atoms, 24 k-points): from 11 s (bands at 27 k-points) to 14 s (bands at 57 k-points) on 16 vCPUs (AMD EPYC), summing to 38 s.", "Together these used 32 vCPU-minutes."]}}